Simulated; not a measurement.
{"formula": "GaN", "space_group": "P6_3mc", "property": "a dopant's or impurity's charge states, levels and formation energy", "of": {"defect": "Ce on Ga's site"}, "series": ["Guests on Ga's site in GaN (P6_3mc)", "Ce on Ga's site in different crystals"], "results": {"r²SCAN": {"method": {"name": "r²SCAN supercell at one k-point, searched from several starting structures in PBEsol, corrected for its size, and set against HSE06's band edges, with the energies of the states that are stable or nearly so from a larger supercell of 140 atoms", "program": "VASP 6.6.1 for the supercells and the alignment of the band edges, and our DFT code for the host's permittivities, gap in HSE06 and competing phases, with our own scripts for the search, the relaxations and the size correction", "known_error": "Levels of a 4f shell weren't checked against measurement. In r²SCAN, Eu's lay 1.1 and 2.9 eV nearer the valence band, in two crystals, than an empirical model of spectra puts them. Formation energies were checked only for 8 interstitial 3d metals in Si, and were 0.43 eV (16%) from measured ones on average, and mostly too low.", "formation_energies": "They are VASP's, all lowered by 0.05 eV, which is our DFT code's difference from it on single points at a charge of +1, each with its own elements. That is because VASP's PAW files here are lighter."}, "values": {"host_band_gap_in_HSE06_eV": 3.21, "stable_charges": [1, 0], "transition_levels": [{"charges": "+1/0", "above_valence_band_eV": 2.29, "below_conduction_band_eV": 0.92}], "formation_energy_with_fermi_level_at_valence_band_top_eV": {"+1": 0.12, "0": 2.41, "-1": 6.5}, "formation_energy_with_fermi_level_in_mid_gap_eV": 1.73, "growth_for_these_energies": {"favours_the_defect": "most", "chemical_potentials_from_elements_at_0_K_eV": {"Ce": -2.37, "Ga": -0.27}, "in_equilibrium_with": ["solid CeN from the Materials Project"]}, "unpaired_electrons": {"+1": 0, "0": 1}, "capture_of_a_carrier": {"charge_before": 0, "captures": "hole", "zero_phonon_line_eV": 2.29, "relaxation_energy_eV": 0.4, "mean_phonon_energy_meV": 76, "huang_rhys_factor": 5.3, "classical_barrier_to_nonradiative_capture_eV": 2.24, "emission_peak_if_radiative_eV": 1.89, "emission_width_at_300_K_eV": 0.43}, "further_charges_may_be_stable": true}, "bader_charges": {"method": "Bader's partition of r²SCAN's density in our DFT code, on VASP's structures and spins, in units of e. They are usually much smaller than formal charges.", "by_the_cell's_charge": {"+1": {"guest": 2.05, "atom_that_it_replaces": 1.67, "nearest_neighbours": [{"element": "N", "count": 4, "mean_charge": -1.63, "in_the_perfect_crystal": -1.67}]}, "0": {"guest": 1.84, "atom_that_it_replaces": 1.67, "nearest_neighbours": [{"element": "N", "count": 4, "mean_charge": -1.69, "in_the_perfect_crystal": -1.67}]}}}, "second_code": {"method": "Our DFT code repeated the stable states in r²SCAN as single points on VASP's structures and spins, with its own PAW files and its own energies of the elements. It then searched each for a lower electronic state, with the spin free and the atoms held. The structures, the band edges, any change in a larger supercell and any hydrogen-like estimate are taken from the first calculation, so those aren't checked.", "levels_above_valence_band": {"(+1/0)": {"VASP_eV": 2.29, "dft_eV": 2.29, "difference_as_percent_of_the_gap": 0.0}}, "formation_energy_from_the_elements_in_mid_gap": {"VASP_eV": -0.33, "dft_eV": -0.37, "difference_as_percent": -14.1}, "search_by_charge": {"+1": "It found no state more than 0.05 eV lower.", "0": "It found no state more than 0.05 eV lower."}}, "g0w0": {"method": "Our DFT code ran G₀W₀ from r²SCAN, without spin–orbit coupling, on the host's own cell, with a k-mesh of 5×5×3, and on the defect's closed shells, with the supercell's 72 sites and one k-point. A closed shell's quasiparticle gives the level with the atoms held, and our own code corrects that for the cell's size, taking its charge as a point. VASP's energy of the relaxation that follows is added where an electron leaves, and subtracted where one arrives. A level that takes several electrons at once is the mean of its steps. These levels weren't converged in the cell's size or checked against measurements, and a d or f level can depend strongly on the functional from which G₀W₀ starts.", "host's_gap_eV": 3.54, "levels": {"(+1/0)": {"r²SCAN's_level_as_percent_of_HSE06's_gap": 71, "doubt": "Our DFT code warned of this quasiparticle, or it mixes several of r²SCAN's orbitals.", "G₀W₀'s_level_above_its_valence_band_eV": 2.25, "as_percent_of_its_gap": 64, "steps": [{"from_charge": 1, "to_charge": 0, "G₀W₀'s_level_with_the_atoms_held_eV": 2.69, "r²SCAN's_relaxation_energy_eV": 0.35, "change_in_a_larger_supercell_eV": -0.08}]}}}}, "HSE06": {"method": {"name": "HSE06 supercell at one k-point, with the atoms relaxed from where r²SCAN left them after a search in PBEsol, and corrected for its size, with r²SCAN's changes of energy in a larger supercell of 140 atoms", "program": "Our DFT code, after the semilocal runs in VASP 6.6.1, with our own scripts for the search, the relaxations and the size correction", "known_error": "Levels of a 4f shell weren't checked against measurement. In r²SCAN, Eu's lay 1.1 and 2.9 eV nearer the valence band, in two crystals, than an empirical model of spectra puts them."}, "values": {"host_band_gap_eV": 3.21, "stable_charges": [1, 0], "transition_levels": [{"charges": "+1/0", "above_valence_band_eV": 2.04, "below_conduction_band_eV": 1.18}]}}, "DD-RSH-CAM": {"method": {"name": "DD-RSH-CAM supercell at one k-point, with the atoms relaxed from where r²SCAN left them after a search in PBEsol, and corrected for its size, with r²SCAN's changes of energy in a larger supercell of 140 atoms", "program": "Our DFT code, after the semilocal runs in VASP 6.6.1, with our own scripts for the search, the relaxations and the size correction", "known_error": "Levels of a 4f shell weren't checked against measurement. In r²SCAN, Eu's lay 1.1 and 2.9 eV nearer the valence band, in two crystals, than an empirical model of spectra puts them."}, "values": {"host_band_gap_eV": 3.63, "stable_charges": [1, 0], "transition_levels": [{"charges": "+1/0", "above_valence_band_eV": 2.57, "below_conduction_band_eV": 1.06}]}}}, "formation_energy_from_the_elements_in_mid_gap": {"about": "The guest comes from its element at 0 K, and any atom that it replaces returns to its own, so no compound limits their chemical potentials. The Fermi level is in the middle of HSE06's gap, and each method has its own lowest charge there. The elements have r²SCAN's structures and magnetic orders in each method, but for weak moments and moves worth under 0.05 eV, and any change that r²SCAN found in a larger supercell is added in each. Unless it's noted otherwise, the r²SCAN and rev-vdW-DF2 values are VASP's, shifted by our DFT code's difference from it on single points in r²SCAN. The HSE06 value comes from the same code and supercells as its levels, with no dispersion forces. The rev-vdW-DF2 value comes from single points in VASP on r²SCAN's structures and spins, at each charge within 0.5 eV of the lowest in r²SCAN. HSE06's and rev-vdW-DF2's formation energies haven't been checked against measurements. HSE06's value rests on elemental Ce, and a hybrid is poorly suited to a metal with partly filled d bands.", "r²SCAN": {"program": "VASP, shifted towards our DFT code", "charge": 1, "energy_eV": -0.37}, "HSE06": {"program": "our DFT code", "charge": 1, "energy_eV": -0.8, "by_charge_with_fermi_level_at_valence_band_top_eV": {"+1": -2.4, "0": -0.36}}, "rev-vdW-DF2": {"program": "VASP, shifted towards our DFT code", "charge": 1, "energy_eV": -0.09}, "agreement": {"on_the_sign": "too near zero to tell", "spread_eV": 0.71, "spread_as_percent_of_the_mean_size": 169}}, "explaining_quantities": {"about": "These are for the first supercell, and the charges that came out stable, except those whose energy is only an estimate. Each functional relaxes from the last one's structure, and stops once it's predicted to gain under 8 meV more (16 in r²SCAN, after its first step), so distances may be a few hundredths of an Å off its own minimum, or still the last one's. One k-point can split bonds that should be equal, by as much as 6% for a soft centre in a narrow gap, and so a splitting of that size doesn't show a real distortion. A guest's move off its site may be false too. Orbitals are Kohn–Sham ones at the supercell's one k-point, which misses the band edges, and count from that functional's own valence-band top with no correction for the cell's charge, so they aren't transition levels. The nearest atoms needn't all be bonded.", "host_band_edges_on_r²SCAN's_structure_with_the_mean_potentials_aligned": {"r²SCAN": {"valence_band_top_eV": 0.0, "conduction_band_bottom_eV": 2.33}, "HSE06": {"valence_band_top_eV": -0.56, "conduction_band_bottom_eV": 2.65}}, "host_static_permittivity_in_r²SCAN_principal_values": [9.6, 9.6, 10.6], "r²SCAN": {"moments_and_shares": "within VASP's atomic spheres", "nearest_atoms_of_the_replaced_atom_Å": {"N": [1.95, 1.95, 1.95, 1.95]}, "by_charge": {"+1": {"nearest_atoms_Å": {"N": [2.17, 2.18, 2.18, 2.23]}, "guest_off_its_site_Å": 0.05, "largest_move_of_a_host_atom_Å": 0.26, "the_cell's_moment_μB": 0, "highest_filled_orbital": {"eV": -0.21, "percent_on_the_guest": 1}, "lowest_empty_orbital": {"eV": 1.46, "percent_on_the_guest": 98}}, "0": {"nearest_atoms_Å": {"N": [2.22, 2.22, 2.23, 2.27]}, "guest_off_its_site_Å": 0.02, "largest_move_of_a_host_atom_Å": 0.3, "the_cell's_moment_μB": 1, "moment_on_the_guest_μB": 0.78, "highest_filled_orbital": {"eV": 2.65, "percent_on_the_guest": 87}, "lowest_empty_orbital": {"eV": 3.14, "percent_on_the_guest": 78}}}}, "HSE06": {"moments_and_shares": "Hirshfeld's and Voronoi's, in our DFT code", "nearest_atoms_of_the_replaced_atom_Å": {"N": [1.95, 1.95, 1.95, 1.95]}, "by_charge": {"+1": {"nearest_atoms_Å": {"N": [2.14, 2.15, 2.15, 2.2]}, "guest_off_its_site_Å": 0.05, "largest_move_of_a_host_atom_Å": 0.23, "the_cell's_moment_μB": 0, "highest_filled_orbital": {"eV": -0.26, "percent_on_the_guest": 1}, "lowest_empty_orbital": {"eV": 3.0, "percent_on_the_guest": 77}}, "0": {"nearest_atoms_Å": {"N": [2.25, 2.25, 2.25, 2.29]}, "guest_off_its_site_Å": 0.02, "largest_move_of_a_host_atom_Å": 0.33, "the_cell's_moment_μB": 1, "moment_on_the_guest_μB": 0.97, "highest_filled_orbital": {"eV": 1.95, "percent_on_the_guest": 93}, "lowest_empty_orbital": {"eV": 4.22, "percent_on_the_guest": 4}}}}, "DD-RSH-CAM": {"moments_and_shares": "Hirshfeld's and Voronoi's, in our DFT code", "nearest_atoms_of_the_replaced_atom_Å": {"N": [1.95, 1.95, 1.95, 1.95]}, "by_charge": {"+1": {"nearest_atoms_Å": {"N": [2.14, 2.15, 2.15, 2.19]}, "guest_off_its_site_Å": 0.05, "largest_move_of_a_host_atom_Å": 0.22, "the_cell's_moment_μB": 0, "highest_filled_orbital": {"eV": -0.28, "percent_on_the_guest": 0}, "lowest_empty_orbital": {"eV": 4.34, "percent_on_the_guest": 43}}, "0": {"nearest_atoms_Å": {"N": [2.24, 2.25, 2.26, 2.29]}, "guest_off_its_site_Å": 0.03, "largest_move_of_a_host_atom_Å": 0.35, "the_cell's_moment_μB": 1, "moment_on_the_guest_μB": 0.97, "highest_filled_orbital": {"eV": 1.06, "percent_on_the_guest": 85}, "lowest_empty_orbital": {"eV": 4.78, "percent_on_the_guest": 2}}}}}, "structure": {"host": {"relaxed_in": "r²SCAN", "relaxed_by": "our DFT code", "cell": {"a": 3.184, "c": 5.184}, "sites": [["Ga", "2b", "1/3", "2/3", 0], ["N", "2b", "1/3", "2/3", 0.3768]], "starting_structure": "a calculated one from the Materials Project"}, "defect_in_r²SCAN": {"supercell_vectors_Å": [[9.552, 0.0, 0.0], [4.776, 8.272, 0.0], [0.0, 0.0, 10.369]], "the_16_nearest_atoms_from_the_guest_by_charge_Å": {"+1": [["N", -1.79, -1.03, -0.68], ["N", 1.81, -1.02, -0.67], ["N", 0.02, 2.07, -0.67], ["N", 0.02, 0.01, 2.23], ["N", 0.01, 0.01, -3.09], ["Ga", -1.64, -0.95, -2.62], ["Ga", -1.61, -2.8, 0.06], ["Ga", -3.23, 0.01, 0.06], ["Ga", 0.02, 1.91, -2.61], ["Ga", 1.66, -0.94, -2.61], ["Ga", 1.65, -2.8, 0.06], ["Ga", -1.6, 2.83, 0.06], ["Ga", 3.26, 0.01, 0.06], ["Ga", 1.64, 2.82, 0.06], ["Ga", -1.61, -0.93, 2.73], ["Ga", 1.64, -0.93, 2.72]], "0": [["N", -1.82, -1.04, -0.74], ["N", 1.82, -1.04, -0.74], ["N", 0.01, 2.1, -0.73], ["N", 0.0, 0.01, 2.27], ["N", 0.0, 0.01, -3.16], ["Ga", -1.62, -2.78, 0.02], ["Ga", 1.63, -2.78, 0.01], ["Ga", -3.22, 0.0, 0.02], ["Ga", 3.22, 0.01, 0.02], ["Ga", 1.61, 2.8, 0.02], ["Ga", -1.6, 2.81, 0.02], ["Ga", -1.64, -0.94, -2.64], ["Ga", 1.65, -0.94, -2.64], ["Ga", 0.0, 1.9, -2.64], ["Ga", -1.62, -0.93, 2.7], ["Ga", 1.62, -0.92, 2.7]]}}}, "notes": {"on all the methods": ["Charges from +1 to −3 were calculated, in a supercell of 72 atoms whose images lie 9.6 Å apart. There, at one mean-value k-point, away from Γ, VASP relaxed 27 defect structures with PBEsol, and then, with r²SCAN, the best at each charge that the defect held. A relaxation stops, often at its first step in the second functional, once it is predicted to gain under 4 meV more in the first or 8 meV in the second (16 after its first step), and that gain is counted. One that runs out of steps may have up to 50 meV left. The size correction (after Kumagai and Oba) uses a static permittivity of 9.6 to 10.6 by axis. Of the structures in PBEsol, 8 began from random distortions, at charges of +1 and 0. Where PBEsol left other forms near the best there, the lowest few were relaxed in r²SCAN too. That stage found no clearly lower state that is counted.", "Only the nearest neighbours are listed, so longer bonds may be left out.", "Every value leaves out spin–orbit coupling, which in r²SCAN hardly changes the host's gap.", "The host was relaxed with its symmetry kept. On a coarser k-mesh that both codes took, VASP's gap with the supercell's PAW files differs from our DFT code's in HSE06 by −0.009 eV (−0.3%), and in DD-RSH-CAM by −0.003 eV (−0.1%).", "DD-RSH-CAM's share of exact exchange comes from the electronic permittivity in r²SCAN, and wasn't made self-consistent. Fitted to the screening in the random-phase approximation on r²SCAN's bands, its inverse range is 1.44 Å⁻¹.", "The search can still miss a lower structure. In 91 settled defects of a random sample, twelve further random starting structures at each charge that they held lowered the least energy at some Fermi level by over 0.1 eV in 11, in r²SCAN's first supercell. The median of those falls was 0.4 eV (17% of the gap), and the largest 1.9 eV. Counting unstable charges too, 27 of 424 states fell by over 0.1 eV. This record's values include no such further random structures.", "To scale any error here, 0.1 eV is 3.1% of this crystal's gap in HSE06. The tests and other runs of ours that the methods' notes cite mostly used earlier builds of the programs."], "on r²SCAN": ["At a charge of −1, HSE06's search found another spin lower, by up to 0.50 eV. That may not have been run or counted in r²SCAN, so its energy there may be too high, and a level wrong or missing.", "Aligned by the mean electrostatic potential, HSE06's valence-band top lies 0.56 eV below r²SCAN's, and its conduction-band bottom 0.32 eV above r²SCAN's, whose gap is 2.33 eV with the supercell's settings. Unless it is said below, a deep level stays put while those edges move, so its depth changes by that edge's shift.", "With r²SCAN, VASP also relaxed the states that are stable or nearly so in a larger supercell, of 140 atoms whose images lie 12.2 Å apart, and corrected them likewise. That changed their energies by −0.07 eV at +1 and −0.16 eV at 0. The results include those changes, while the structures and the relaxation that follows a capture are the first cell's. Any other charge takes the change of the nearest one that was repeated. Counting from the valence-band top, the first cell alone gave (+1/0) at 2.37 eV.", "At a charge of +1, it has 4 N at 2.17 to 2.23 Å, where Ga had 4 N at 1.95 Å. At a charge of 0, with one unpaired electron and 85% of the atoms' spin on one Ce, it has 4 N at 2.22 to 2.27 Å, where Ga had 4 N at 1.95 Å.", "At a charge of 0 the defect can capture a hole from the valence-band top, which frees 2.29 eV. The atoms then move, by 0.9 amu^½ Å in mass-weighted distance, and give 0.40 eV to phonons, so the emission peaks at 1.89 eV. Of that relaxation, 0.17 eV is the correction for the cell's size, mostly for the ions' polarisation beyond it. The motion and its forces are only those within the cell. By the forces that set off that motion, the phonons' mean energy is 76 meV, and so the Huang–Rhys factor is 5.3. That makes the band 0.41 eV wide at half its height in the cold, and 0.43 eV at 300 K. The two states' parabolas cross 2.2 eV up, which is the classical barrier to capture without light. Any error in HSE06's gap passes into these energies. Stiff modes rule the phonons' mean energy, so the Huang–Rhys factor is a lower bound. This isn't the light of a transition within Ce's own d or f shells, which wasn't calculated. In our tests of an earlier version of this method in GaN, emission peaks were 0.15 to 0.9 eV too low, or 4 to 26% of its gap.", "Where Ce has a partly filled d or f shell, its levels are less sure, since r²SCAN misplaces such a shell. Spin–orbit coupling is left out, though it is strong in the f shell of Ce.", "These numbers aren't settled, and are only for information. With the Fermi level at the valence-band top, the formation energy came out at 17.60 eV at a charge of −3.", "N₂ is taken as no richer than at 1000 K and 1 bar, and all else is at 0 K.", "HSE06 often makes so wide a gap too narrow, by a few tenths of an eV or, in the widest, by over 2 eV, so levels may lie further from one edge or both than is given, and one just inside the true gap may be missed. The edges' error also passes into the formation energies of charged states, and of those with a shallow or localised carrier.", "The chemical potentials rest on energies at 0 K in r²SCAN, by our DFT code, of the elements, the host and any competing phases, each relaxed within its symmetry and searched for lower magnetic states in small cells. Those phases were picked from lists of known and predicted crystals by earlier calculations and learned potentials' estimates, so one may have been missed. Unmeasured cells that seem to be only the host with a little of the guest weren't counted.", "The formation energy depends only on the difference between the two chemical potentials, and other pairs may give the same."], "on HSE06": ["Our DFT code then relaxed the perfect cell and five of the defect's structures in HSE06, on the same lattice. The perfect cell's atoms hardly moved. The valence-band top and the gap of 3.21 eV are HSE06's by our DFT code for the crystal's own cell, whose atoms were relaxed likewise, but on a k-mesh and with its symmetry kept. That hardly changed the gap.", "At each structure's end our DFT code searched for a lower electronic state, with the net spin free. The atoms were held in that search, so it can miss a state that is lower only once they have moved. At a charge of −1 the state that counts is that search's, with two unpaired electrons, and lies 0.50 eV below the state with no net spin from which the search began, which is part of its gain on relaxing. At a charge of −3 it found a state 0.43 eV lower, with a net moment of 2.0 μB, which isn't counted, since a carrier is in a band or a wide orbital there, which gains too much by exchange with itself in so small a cell.", "With r²SCAN, VASP also relaxed the states that are stable or nearly so in a larger supercell, of 140 atoms whose images lie 12.2 Å apart, and corrected them likewise. That changed their energies by −0.07 eV at +1 and −0.16 eV at 0. HSE06 wasn't run in that cell, and its energies at those charges are given the same changes. Any other charge takes the change of the nearest one that was repeated.", "No negative state was found to be stable in the gap.", "Counting from the valence-band top, the study from r²SCAN's energies, in the same gap, has (+1/0) at 2.29 eV.", "At a charge of +1, it has 4 N at 2.14 to 2.20 Å, where Ga had 4 N at 1.95 Å. At a charge of 0, with one unpaired electron and 95% of the atoms' spin on one Ce, it has 4 N at 2.25 to 2.29 Å, where Ga had 4 N at 1.95 Å.", "The defect's own relaxation in HSE06 gained 0.05 eV at +1, 0.02 eV at 0, 0.54 eV at −1 and 0.02 eV at −3.", "Of that relaxation, 0.18 eV is the correction for the cell's size, mostly for the ions' polarisation beyond it. The motion and its forces are only those within the cell. By the forces that set off that motion, the phonons' mean energy is 77 meV, and so the Huang–Rhys factor is 9.3. That makes the band 0.55 eV wide at half its height in the cold, and 0.58 eV at 300 K. The two states' parabolas cross 0.60 eV up, which is the classical barrier to capture without light. Any error in HSE06's gap passes into these energies. Stiff modes rule the phonons' mean energy, so the Huang–Rhys factor is a lower bound. This isn't the light of a transition within Ce's own d or f shells, which wasn't calculated. This hybrid's light, as it's calculated here, wasn't checked against measurement.", "Where Ce has a partly filled d or f shell, its levels are less sure, since its starting structures and spins come from semilocal functionals, and a hybrid too can misplace such a shell. Spin–orbit coupling is left out, though it is strong in the f shell of Ce.", "HSE06 often makes so wide a gap too narrow, by a few tenths of an eV or, in the widest, by over 2 eV, so levels may lie further from one edge or both than is given, and one just inside the true gap may be missed."], "on DD-RSH-CAM": ["Our DFT code then relaxed the perfect cell and five of the defect's structures in DD-RSH-CAM, on the same lattice. The perfect cell's atoms hardly moved. The valence-band top and the gap of 3.63 eV are DD-RSH-CAM's by our DFT code for the crystal's own cell, whose atoms were relaxed likewise, but on a k-mesh and with its symmetry kept. That hardly changed the gap. DD-RSH-CAM's share of exact exchange falls from 100% at short range to 18% at long range, which is the inverse of the crystal's electronic permittivity, and is half way between at 0.3 Å.", "At each structure's end our DFT code searched for a lower electronic state, with the net spin free. The atoms were held in that search, so it can miss a state that is lower only once they have moved. At a charge of −1 it found a state 0.79 eV lower, with a net moment of 0.0 μB, which isn't counted, since a carrier is in a band or a wide orbital there, which gains too much by exchange with itself in so small a cell. At a charge of −3 it found a state 0.82 eV lower, with a net moment of 2.0 μB, which isn't counted, since a carrier is in a band or a wide orbital there, which gains too much by exchange with itself in so small a cell.", "With r²SCAN, VASP also relaxed the states that are stable or nearly so in a larger supercell, of 140 atoms whose images lie 12.2 Å apart, and corrected them likewise. That changed their energies by −0.07 eV at +1 and −0.16 eV at 0. DD-RSH-CAM wasn't run in that cell, and its energies at those charges are given the same changes. Any other charge takes the change of the nearest one that was repeated.", "No negative state was found to be stable in the gap.", "Counting from the valence-band top, the study from r²SCAN's energies, in HSE06's gap of 3.2 eV, has (+1/0) at 2.29 eV. That puts (+1/0) 0.92 eV below HSE06's conduction-band bottom.", "At a charge of +1, it has 4 N at 2.14 to 2.19 Å, where Ga had 4 N at 1.95 Å. At a charge of 0, with one unpaired electron and 93% of the atoms' spin on one Ce, it has 4 N at 2.24 to 2.29 Å, where Ga had 4 N at 1.95 Å.", "The defect's own relaxation in DD-RSH-CAM gained 0.07 eV at +1, 0.02 eV at 0, 0.11 eV at −1 and 0.07 eV at −3.", "Of that relaxation, 0.18 eV is the correction for the cell's size, mostly for the ions' polarisation beyond it. The motion and its forces are only those within the cell. By the forces that set off that motion, the phonons' mean energy is 78 meV, and so the Huang–Rhys factor is 10. That makes the band 0.59 eV wide at half its height in the cold, and 0.62 eV at 300 K. The two states' parabolas cross 0.96 eV up, which is the classical barrier to capture without light. Any error in DD-RSH-CAM's gap passes into these energies. Stiff modes rule the phonons' mean energy, so the Huang–Rhys factor is a lower bound. This isn't the light of a transition within Ce's own d or f shells, which wasn't calculated. This hybrid's light, as it's calculated here, wasn't checked against measurement.", "Where Ce has a partly filled d or f shell, its levels are less sure, since its starting structures and spins come from semilocal functionals, and a hybrid too can misplace such a shell. Spin–orbit coupling is left out, though it is strong in the f shell of Ce."]}, "run_times": ["HSE06 single point, with a search for lower states, in our DFT code (72 atoms): 183 s on 8 vCPUs (AMD EPYC).", "HSE06 relaxation, with a search for lower states, in our DFT code (72 atoms): 93 s on 8 vCPUs (AMD EPYC).", "HSE06 band edges of the host in our DFT code (4 atoms): 6 s on 16 vCPUs (AMD EPYC).", "HSE06 relaxation of the host's own cell in our DFT code (4 atoms): 14 s on 8 vCPUs (Intel Xeon).", "HSE06 band edges of the host in our DFT code (4 atoms): 13 s on 8 vCPUs (AMD EPYC).", "HSE06 relaxation, with a search for lower states, in our DFT code, 5 runs (72 atoms): 18 to 84 s each on one H200.", "DD-RSH-CAM single point, with a search for lower states, in our DFT code (72 atoms): 326 s on 8 vCPUs (AMD EPYC).", "DD-RSH-CAM relaxation, with a search for lower states, in our DFT code (72 atoms): 157 s on 8 vCPUs (AMD EPYC).", "DD-RSH-CAM band edges of the host in our DFT code (4 atoms): 7 s on 16 vCPUs (AMD EPYC).", "DD-RSH-CAM relaxation of the host's own cell in our DFT code (4 atoms): 15 s on 8 vCPUs (AMD EPYC).", "DD-RSH-CAM band edges of the host in our DFT code (4 atoms): 21 s on 8 vCPUs (Intel Xeon).", "DD-RSH-CAM relaxation, with a search for lower states, in our DFT code, 5 runs (72 atoms): 28 to 112 s each on one H200.", "HSE06 single point, with a search for lower states, in our DFT code (72 atoms): 11 s on one H200.", "DD-RSH-CAM single point, with a search for lower states, in our DFT code (72 atoms): 18 s on one H200.", "HSE06 single point of a reference in our DFT code, 2 runs (1 to 4 atoms): 38 to 41 s each on 8 vCPUs (AMD EPYC).", "r²SCAN single point, with a search for lower states, in our DFT code, 3 runs (72 atoms): 39 to 462 s each on 8 vCPUs (AMD EPYC, Intel Xeon).", "r²SCAN single point of a reference in our DFT code, 2 runs (1 to 4 atoms): 4 to 9 s each on 8 vCPUs (AMD EPYC).", "G₀W₀ of the host in our DFT code (4 atoms): 4 s on 32 vCPUs (AMD EPYC).", "G₀W₀ of a doped supercell in our DFT code (72 atoms): 85 s on 16 vCPUs (AMD EPYC)."]}